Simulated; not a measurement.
{"title": "A matched pair for the selective deposition of HfO₂: Hf(NMe₂)₄, with aniline as the inhibitor, on WC(0001) and on HfO₂", "precursor": "Hf(NMe₂)₄ [tetrakis(dimethylamido)hafnium]", "inhibitor": "aniline", "co-reactant": "H₂O [water]", "series": ["Selective deposition: Hf(NMe₂)₄ [tetrakis(dimethylamido)hafnium], after aniline, on two surfaces. The first is each member in turn, and the second is amorphous HfO₂ with 6.7 OH per nm²"], "method": "Plane-wave PAW DFT, on periodic slabs. Learned potentials quenched any glass and proposed the poses and paths, and r²SCAN+rVV10 refined the lowest, so it gives the structures, bond lengths and charges. The other functionals' energies are single points on those structures, with hybrids only where the slab has a gap. A lower pose or path may exist, and only a few sorts of first reaction were searched. On a layer those were up to three sorts at what is left of the surface, and one attack on the inhibitor.", "known_errors": "Such calculations failed our test of whether they predict a measured selectivity. A kinetic rule, which we fixed beforehand, turned their energies into a call of growth on one surface, on the other, or with no selectivity. It was right for 22 of 50 published cases (44%), where always saying “no selectivity” is right for 25. Of the 25 selective cases it got 6 and had 3 backwards, and it called 9 of the other 25 selective. Where all the functionals agreed it was right for 19 of 38. On 24 further cases it got 11, as does that same guess. This tests the slabs, the energies and that rule together, and says nothing of any one energy's accuracy. The simpler comparisons of rates that are given here weren't tested themselves, and neither they nor the methods' agreement should be read as a forecast of whether or where a film grows. Each surface is one small, ideal patch, which is taken to stay as it is. A rate is that of the most reactive site that was found, however scarce, so a face with few such sites can seem as reactive as one with many. Steps, grain boundaries, dirt, later reactions, the precursor's decomposition in the gas and the growth of nuclei are left out, so a ratio of first steps' rates isn't a film's selectivity. This method's transition states missed our check against measurements: r²SCAN+rVV10 put 18 of 19, mostly of small molecules on silicon and metals, lower against the gas than experiments do, and was off by 0.38 eV on average (76% of their mean size, or 3.7 decades in a rate at 250 °C), and rev-vdW-DF2 by 0.30 eV (59%). A second check judged r²SCAN+rVV10's mean errors by pass marks that we fixed beforehand. Its measurements are mostly of small molecules, and its desorptions mostly of weakly bound ones, near 200 K. The 55 free-energy barriers to desorption from metals were 22% off, mostly too high, which passes, but is no better than guessing one value for all (rev-vdW-DF2 was 30% off, mostly too low, and misses). Without Au and Ag r²SCAN+rVV10's error is 32%, which would miss. The 31 on bare oxides and graphite were 18% off, which passes (rev-vdW-DF2 was 29% off, and misses). The 20 prefactors of desorption were 1.5 decades off, mostly too high, which only just passes, but is no better than guessing one value for all. The 16 free-energy barriers to a first reaction on metals were 26% off, mostly too low, which misses (rev-vdW-DF2 was 26% off, mostly too low, and misses). The 14 free-energy barriers to a layer's decomposition on metals were 51% off, mostly too high, which misses, and is no better than guessing one value for all (rev-vdW-DF2 was 50% off, and misses). The worst was four times too high, in a perfect layer that left its fragments no free site, and 3 more layers gave no value. The 10 chances that a precursor reacts at a collision were 4.2 decades off, too high in 8, which misses, and is no better than guessing one value for all (rev-vdW-DF2 was 4.0 decades off, too high in 8, and misses). About half of those references are our estimates from the dose that saturates a face, whereas the calculation is for its best site. The 12 chances that H₂ or CH₄ reacts at a collision with a metal were 1.6 decades off, too high in 12, which passes (rev-vdW-DF2 was 1.0 decades off, too high in 10, and passes). The 43 full layers' densities were 27% off, which misses. On metals the outcome was right for 42 of 43 molecules that react on heating, and 18 of 27 that leave whole, which misses. Another 5 of its slowest cases hadn't ended. No rate was checked for a precursor of Mo, Ru or Hf, on a native oxide, or for any precursor on a layer.", "definitions": "Energies are electronic ones, in eV, with no zero-point term. A binding energy, a top and a reaction energy count from the surface and the molecule apart, and are negative where they lie lower. A reaction's top is its highest saddle, or what stands in for one, and its products may lie higher still. Its barrier is that top above the whole molecule's bound state, as it's given. No barrier was searched between that state and the gas or a path's start, so the desorption barrier is taken as the binding's size. A reaction's values are those of the site where its path was followed, and its product may lie lower at another. A table of the fastest reaction's rates takes each method's own fastest at each temperature. But on a layer each reaction's way in from the gas was followed too, and gives the top where it's the harder step. A layer's loss counts from the intact layer, with any co-reactant apart. It's that of one of the better-held molecules, so a weaker one may go sooner, and the last ones later. A method that has no value for it is given r²SCAN+rVV10's in the fates. Those and the uptakes are a freshly dosed layer's, before any co-reactant. A star marks what is bound to the surface, and ·H a molecule or ligand that has taken up a hydrogen.", "rates": {"about": "Rates are by transition-state theory, from each named method's energies on r²SCAN+rVV10's structures, with a value for each temperature. The spread is the range of the methods' logarithms. rev-vdW-DF2 and optB88-vdW are close kin, so their agreement shows little. Gases are ideal, with their translation, rigid rotation, symmetry number and spin. Calculated vibrations are r²SCAN+rVV10's harmonic ones, of the whole molecule and of the surface's light atoms that it engages. A small imaginary one counts as real, and any under 50 cm⁻¹ is raised to that. Estimated vibrations come from a rule of ours, which turns a gas's rigid motions into soft vibrations and is fitted to calculated ones, so their prefactors are only typical ones. On 919 calculated states, most of them outside that fit, it misses the free energy's thermal part by 12% on average (about 13-fold in a rate at 280 °C), and by far more with bulky ligands, so it's shifted to match a like calculated state where there is one. For a bulky precursor that is bonded or reacting on an insulator's layer, that shift instead comes from fits of ours to how tightly its structure is held, made on about 4,000 calculated states. With each face left out in turn, they miss those states' thermal part by 5% on average (about threefold in a rate at 250 °C). They're less sure in the most crowded states, and at a top that is no saddle. On a conductor's layer the same fits are used, and are less sure, since they were made on insulators. They're corrected there by half of their mean miss on the clean face, for that precursor or else for others. Every site is taken to cover 0.2 nm², to match the calculated one, to ignore its neighbours and to trap each molecule that strikes it while it's empty. Desorption follows from that by detailed balance. “At once” marks a constant over kT/h, about 10¹³ s⁻¹, where this theory fails and no spread is given. A reaction's rate is how fast an unreacted site is converted for good, if that were its only reaction. A product can fall back until its by-product leaves, or until a further step uses it up, which is assumed to take a second. Only the time that a site spends unreacted is counted, so a rate can exceed that step's. A layer's group that leaves as a molecule counts as lost only once it's in the gas. An H atom that splits off an arriving molecule on a metal is assumed not to return. The rate includes the wait for a molecule, so it can't exceed the collisions, and methods that all reach that limit may still differ on the barrier. Tunnelling, other conformers and a weakly bound molecule's free gliding are left out, so the spread isn't the whole error. These are single steps on an ideal face, and not rates of growth.", "celsius": [150, 250, 350], "pressures_Pa": {"precursor": 10, "inhibitor": 100, "co-reactant": 100}}, "surfaces": {"WC(0001)": {"is": "bare WC(0001), ending in W", "work_function_eV": {"r²SCAN+rVV10": 5.17}}, "HfO₂": {"is": "amorphous HfO₂ with 6.7 OH per nm²", "note": "This is one patch of 1.2 nm² of one glass, whose sites differ from each other and from other patches'.", "slab's_band_edges_from_the_vacuum_eV": {"r²SCAN+rVV10": {"highest_filled": -5.69, "lowest_empty": -1.4}, "HSE06-D3(BJ)": {"highest_filled": -6.39, "lowest_empty": -1.07}}}}, "precursor_on_the_clean_surfaces": {"WC(0001)": {"cell": "0.88 nm², 84 atoms before the gas, 3×3 k-points and 510 eV", "whole_molecule": {"held_by": "3 bonds between its N and the face's W", "shortest_distances_Å": {"its N to the face's W": 2.34}, "its_most_stretched_bond": "Hf–N, by 5%", "bader_charge_of_the_bound_molecule_e": -0.39, "binding_energy_eV": {"r²SCAN+rVV10": -3.99, "rev-vdW-DF2": -3.59, "optB88-vdW": -3.6, "spread": "0.40 eV (10%)"}, "vibrations": "calculated", "desorption": {"log10_rate_constant_per_second": {"r²SCAN+rVV10": [-23.2, -14.2, -8.0], "rev-vdW-DF2": [-18.5, -10.3, -4.8], "optB88-vdW": [-18.6, -10.4, -4.9], "spread": [4.7, 3.9, 3.2]}}}, "fastest_reaction_by_r²SCAN+rVV10_at_250_C": {"equation": "Hf(NMe₂)₄ → C₈H₂₃HfN₄* + H*, by C–H scission", "doubts": ["Some of these results are doubtful; see the notes after them."], "sort": "scission of one of its C–H bonds", "lengths_at_its_top_Å": {"C–H, parting": 1.53}, "bader_charge_of_the_gas's_atoms_at_its_end_e": -1.39, "vibrations": "calculated", "notes_on_the_results": {"doubts": ["On its path the molecule comes near its periodic image, so the values include that contact."]}}, "other_reactions": [{"equation": "Hf(NMe₂)₄ → Hf(NMe₂)₃* + NMe₂*", "doubts": ["Some of these results are doubtful; see the notes after them."], "notes_on_the_results": {"doubts": ["At 250 °C its product mostly falls back.", "On its path the molecule comes near its periodic image, so the values include that contact."]}}]}, "HfO₂": {"cell": "1.19 nm², 105 atoms before the gas, 1×1 k-points and 540 eV", "doubts": ["Some of these results are doubtful; see the notes after them."], "whole_molecule": {"held_by": "1 bond between its Hf and the face's O, 1 bond between its N and the face's Hf and 1 hydrogen bond between its N and the face's H", "shortest_distances_Å": {"its Hf to the face's O": 2.13, "its N to the face's Hf": 2.33, "its N to the face's H": 1.88}, "its_most_stretched_bond": "Hf–N, by 11%", "bader_charge_of_the_bound_molecule_e": 0.07, "binding_energy_eV": {"r²SCAN+rVV10": -2.19, "rev-vdW-DF2": -1.83, "optB88-vdW": -2.14, "HSE06-D3(BJ)": -2.18, "ωB97M-V": -2.24, "spread": "0.41 eV (19%)"}, "vibrations": "calculated", "desorption": {"log10_rate_constant_per_second": {"r²SCAN+rVV10": [-2.5, 2.2, 5.5], "rev-vdW-DF2": [5.7, 8.3], "optB88-vdW": [-1.9, 2.7, 5.9], "HSE06-D3(BJ)": [-2.4, 2.3, 5.5], "ωB97M-V": [-3.2, 5.0]}}}, "fastest_reaction_by_r²SCAN+rVV10_at_250_C": {"equation": "O–H* + Hf(NMe₂)₄ → O–Hf(NMe₂)₃* + HNMe₂", "doubts": ["Some of these results are doubtful; see the notes after them."], "sort": "exchange of its NMe₂ with the face's O–H", "lengths_at_its_top_Å": {"O–H, parting": 1.1, "Hf–O, forming": 2.56}, "desorption_barrier_of_the_by_product_eV": {"r²SCAN+rVV10": 1.08, "rev-vdW-DF2": 0.94, "optB88-vdW": 1.08, "HSE06-D3(BJ)": 0.92, "ωB97M-V": 1.17, "spread": "0.25 eV (23%)"}, "vibrations": "calculated and estimated", "notes_on_the_results": {"doubts": ["Another proposed path, which might be lower, came to nothing in DFT."]}}, "other_reactions": [{"equation": "Hf(NMe₂)₄ → HfC₈H₂₄N₄(H)*, with what it took from the face in brackets", "no_result": "DFT followed it, but its top, its product or its rate was unsound, so its values are left out. As calculated it wasn't clearly faster than those that are given, though it might be."}, {"equation": "Hf(NMe₂)₄ → Hf(NMe₂)₃* + NMe₂*", "no_result": "DFT followed it, but its top, its product or its rate was unsound, so its values are left out. As calculated it wasn't clearly faster than those that are given, though it might be."}], "notes_on_the_results": {"doubts": ["The face has rearranged under the bound molecule, in that 1 of its Hf–O bonds parted. The binding includes that, and no barrier to it was searched for."]}}}, "inhibitor_on_the_clean_surfaces": {"WC(0001)": {"cell": "0.88 nm², 84 atoms before the gas, 3×3 k-points and 510 eV", "whole_molecule": {"held_by": "7 bonds between its C and the face's W and 1 bond between its N and the face's W", "shortest_distances_Å": {"its C to the face's W": 2.21, "its N to the face's W": 2.29}, "its_most_stretched_bond": "C–C, by 5%", "bader_charge_of_the_bound_molecule_e": -1.01, "binding_energy_eV": {"r²SCAN+rVV10": -3.31, "rev-vdW-DF2": -3.13, "optB88-vdW": -2.92, "spread": "0.39 eV (12%)"}, "vibrations": "calculated", "desorption": {"log10_prefactor_per_second_at_250_C": 19.4, "log10_rate_constant_per_second": {"r²SCAN+rVV10": [-20.0, -12.4, -7.3], "rev-vdW-DF2": [-17.8, -10.7, -5.9], "optB88-vdW": [-15.3, -8.6, -4.2], "spread": [4.7, 3.8, 3.1]}}}, "fastest_reaction_by_r²SCAN+rVV10_at_250_C": {"equation": "aniline → NHPh* + H*, by N–H scission", "doubts": ["Some of these results are doubtful; see the notes after them."], "sort": "scission of its N–H bond", "lengths_at_its_top_Å": {"N–H, parting": 1.42}, "bader_charge_of_the_gas's_atoms_at_its_end_e": -1.82, "reaction_energy_eV": {"r²SCAN+rVV10": -3.46, "rev-vdW-DF2": -3.25, "optB88-vdW": -3.08, "spread": "0.38 eV (11%)"}, "vibrations": "calculated", "log10_prefactor_per_second_at_250_C": 13.4, "notes_on_the_results": {"doubts": ["By r²SCAN+rVV10 at 250 °C its H could return within a second, so its rate holds only if that H is carried off."]}}, "other_reactions": [{"equation": "aniline → C₆H₆N* + H*, by C–H scission", "doubts": ["Some of these results are doubtful; see the notes after them."], "r²SCAN+rVV10": {"reaction_energy_eV": -3.39}, "notes_on_the_results": {"doubts": ["Its reaction energy is that of a lower form of the product, to which no way was calculated."]}}]}, "HfO₂": {"cell": "1.19 nm², 105 atoms before the gas, 1×1 k-points and 540 eV", "whole_molecule": {"held_by": "1 bond between its N and the face's Hf and 1 hydrogen bond between its H and the face's O", "shortest_distances_Å": {"its N to the face's Hf": 2.45, "its H to the face's O": 1.93}, "bader_charge_of_the_bound_molecule_e": 0.05, "binding_energy_eV": {"r²SCAN+rVV10": -1.4, "rev-vdW-DF2": -1.18, "optB88-vdW": -1.42, "HSE06-D3(BJ)": -1.54}, "vibrations": "calculated", "desorption": {"log10_prefactor_per_second_at_250_C": 18.3, "log10_rate_constant_per_second": {"r²SCAN+rVV10": [3.1, 6.0, 8.0], "rev-vdW-DF2": [5.7, 8.1, 9.7], "optB88-vdW": [2.8, 5.8, 7.8], "HSE06-D3(BJ)": [1.4, 4.7, 6.9], "ωB97M-V": [1.9, 5.1, 7.2], "spread": [3.4, 2.8]}}}, "fastest_reaction_by_r²SCAN+rVV10_at_250_C": {"equation": "OH* + aniline → NHPh* + H₂O", "sort": "condensation of its N–H with the face's O–H group", "lengths_at_its_top_Å": {"N–H, parting": 1.44, "H–O, forming": 1.11, "Hf–N, forming": 2.28}, "reaction_energy_with_the_by_product_in_the_gas_eV": {"r²SCAN+rVV10": 0.28, "rev-vdW-DF2": 0.39, "optB88-vdW": 0.29, "HSE06-D3(BJ)": 0.1, "ωB97M-V": 0.25, "spread": "0.29 eV (104%)"}, "desorption_barrier_of_the_by_product_eV": {"r²SCAN+rVV10": 0.63, "rev-vdW-DF2": 0.58, "optB88-vdW": 0.65, "HSE06-D3(BJ)": 0.58, "ωB97M-V": 0.6, "spread": "0.07 eV (11%)"}, "vibrations": "calculated", "log10_prefactor_per_second_at_250_C": 13.2}, "other_reactions": [{"equation": "aniline → aniline*, which only swaps a proton with the face", "doubts": ["Some of these results are doubtful; see the notes after them."], "r²SCAN+rVV10": {"reaction_energy_eV": -1.37}, "notes_on_the_results": {"doubts": ["At 250 °C its product mostly falls back.", "Its saddle is very loose, or another motion's.", "Bonds other than its own changed too, and the energies include that.", "Its product is the whole molecule again, so its energy is no scission's, and its rate is only that of the swap."]}}]}}, "inhibitor_layers": {"WC(0001)": {"form": "a layer of C₆H₆N from aniline, held by C–W and N–W bonds (aniline → C₆H₆N* + ½ H₂)", "doubts": ["Some of these results are doubtful; see the notes after them."], "molecules_in_the_cell": 3, "molecules_per_nm2": 3.4, "height_Å": 4.4, "bonds_to_the_face": {"N–W": {"for_each_molecule": 0.7, "mean_Å": 2.32}, "C–W": {"for_each_molecule": 6.7, "mean_Å": 2.35}}, "share_of_the_face_hidden_from_above": 0.97, "widest_opening_from_above_Å": 0.6, "widest_opening_with_one_missing_Å": 3.8, "energy_of_adding_the_first_eV": {"r²SCAN+rVV10": -2.32, "rev-vdW-DF2": -2.15, "optB88-vdW": -1.93, "spread": "0.39 eV (17%)"}, "notes_on_the_results": {"doubts": ["By r²SCAN+rVV10's rates aniline → C₆H₆N* + ½ H₂ (by scission of its N–H bond) is likelier than this form, but left much more of the face open in the potential's search."]}}, "HfO₂": {"form": "a layer of C₆H₆N from aniline, held by N–Hf bonds, in place of some of the face's OH (aniline + OH* → C₆H₆N* + H₂O)", "molecules_in_the_cell": 5, "molecules_per_nm2": 4.2, "height_Å": 4.2, "bonds_to_the_face": {"N–Hf": {"for_each_molecule": 1.6, "mean_Å": 2.26}}, "share_of_the_face_hidden_from_above": 0.95, "widest_opening_from_above_Å": 1.2, "widest_opening_with_one_missing_Å": 2.3, "face's_protons_left_in_the_cell": {"O–H": 3}, "energy_of_adding_the_first_eV": {"r²SCAN+rVV10": 0.23, "rev-vdW-DF2": 0.34, "optB88-vdW": 0.24, "HSE06-D3(BJ)": 0.04, "ωB97M-V": 0.19, "spread": "0.30 eV (130%)"}, "loss_by_heat": {"equation": "C₆H₆N* + H* → aniline", "doubts": ["Some of these results are doubtful; see the notes after them."], "reaction_energy_with_the_by_product_in_the_gas_eV": {"r²SCAN+rVV10": 1.11, "rev-vdW-DF2": 0.84, "optB88-vdW": 1.06, "HSE06-D3(BJ)": 1.26, "ωB97M-V": 1.13, "spread": "0.42 eV (38%)"}, "vibrations": "calculated and estimated", "log10_rate_per_molecule_per_second": {"r²SCAN+rVV10": [4.8, 6.9], "rev-vdW-DF2": [6.7, 8.0], "optB88-vdW": [0.9, 4.2, 6.4], "HSE06-D3(BJ)": [0.2, 3.6, 5.9], "ωB97M-V": [0.3, 3.7, 6.0]}, "notes_on_the_results": {"doubts": ["A stretch of its way has no located saddle, and a higher one may lie there.", "Its top has no imaginary vibration among the atoms that were moved, so it's very flat, or needs more of the face to move.", "The layer is crowded, in that its weakest molecule gains 0.5 eV less than a lone one in r²SCAN+rVV10. Any one molecule's loss can relieve that, so a fast loss may only thin the layer."]}}, "loss_by_H₂O": {"equation": "C₆H₆N* + H₂O → aniline + OH*", "doubts": ["Some of these results are doubtful; see the notes after them."], "reaction_energy_with_the_by_product_in_the_gas_eV": {"r²SCAN+rVV10": -0.2, "rev-vdW-DF2": -0.23, "optB88-vdW": -0.03, "HSE06-D3(BJ)": 0.04, "ωB97M-V": -0.04, "spread": "0.27 eV (135%)"}, "vibrations": "calculated", "log10_rate_per_molecule_per_second": {"r²SCAN+rVV10": [4.2, 4.4, 4.0], "rev-vdW-DF2": [3.8, 3.4, 3.1], "optB88-vdW": [4.4, 4.0, 3.7], "HSE06-D3(BJ)": [3.1, 2.9, 2.7], "ωB97M-V": [3.3, 3.4, 3.1]}, "notes_on_the_results": {"doubts": ["A stretch of its way has no located saddle, and a higher one may lie there.", "One of its bonds parts where no saddle was located, so its saddle is that of another stage.", "The layer is crowded, in that its weakest molecule gains 0.5 eV less than a lone one in r²SCAN+rVV10. Any one molecule's loss can relieve that, so a fast loss may only thin the layer."]}}, "notes_on_the_results": {"doubts": ["At 200 °C, with the inhibitor at 100 Pa and what it gives off at 0.1 Pa, this layer's free energy is about 1.2 eV a cell above that of the clean face, by r²SCAN+rVV10 and a lone molecule's thermal terms. So it would fill only with more of the inhibitor, or less of that gas."]}}}, "precursor_on_a_full_layer": {"WC(0001)": {"cell": "0.88 nm², with 123 atoms in the slab and its layer, 2×2 k-points and a cutoff of 510 eV", "doubts": ["Some of these results are doubtful; see the notes after them."], "whole_molecule": {"held_by": "no bond or hydrogen bond, going by distances", "shortest_distances_Å": {"its H to an inhibitor's H": 2.2}, "height_of_its_Hf_above_the_undisturbed_layer's_highest_heavy_atom_Å": 2.6, "bader_charge_of_the_bound_molecule_e": -0.01, "binding_energy_eV": {"r²SCAN+rVV10": -1.03, "rev-vdW-DF2": -0.86, "optB88-vdW": -1.23, "spread": "0.37 eV (36%)"}, "vibrations": "estimated", "desorption": {"log10_prefactor_per_second_at_250_C": 19.1, "log10_rate_constant_per_second": {"r²SCAN+rVV10": [8.1, 10.3, 11.7], "rev-vdW-DF2": [10.2, 11.9, 13.1], "optB88-vdW": [5.8, 8.4, 10.1], "spread": [4.4, 3.5, 3.0]}}}, "notes_on_the_results": {"doubts": ["The bound precursor comes within 2.7 Å of its periodic image, so its energy includes that contact."]}}}, "precursor_on_a_layer_with_one_molecule_missing": {"WC(0001)": {"cell": "0.88 nm², with 110 atoms in the slab and its layer, 2×2 k-points and a cutoff of 510 eV", "doubts": ["Some of these results are doubtful; see the notes after them."], "not_searched": ["No further reaction was searched, since in the learned potential the precursor reacts freely with the face itself."], "whole_molecule": {"held_by": "no bond or hydrogen bond, going by distances", "shortest_distances_Å": {"its H to the face's W": 2.23}, "height_of_its_Hf_above_the_undisturbed_layer's_highest_heavy_atom_Å": 2.0, "bader_charge_of_the_bound_molecule_e": -0.01, "binding_energy_eV": {"r²SCAN+rVV10": -1.21, "rev-vdW-DF2": -1.02, "optB88-vdW": -1.37, "spread": "0.35 eV (29%)"}, "vibrations": "estimated", "desorption": {"log10_prefactor_per_second_at_250_C": 19.1, "log10_rate_constant_per_second": {"r²SCAN+rVV10": [6.0, 10.2], "rev-vdW-DF2": [8.2, 10.3, 11.7], "optB88-vdW": [4.1, 7.0, 8.9]}}}, "fastest_reaction_by_r²SCAN+rVV10_at_250_C": {"equation": "Hf(NMe₂)₄ → C₈H₂₃HfN₄* + H*, by C–H scission", "doubts": ["Some of these results are doubtful; see the notes after them."], "sort": "scission of one of its C–H bonds", "reaction_energy_eV": {"r²SCAN+rVV10": -1.26, "rev-vdW-DF2": -1.06, "optB88-vdW": -1.36, "spread": "0.30 eV (24%)"}, "vibrations": "estimated", "log10_prefactor_per_second_at_250_C": 10.6, "notes_on_the_results": {"doubts": ["By r²SCAN+rVV10 at 250 °C its H could return within a second, so its rate holds only if that H is carried off."]}}, "notes_on_the_results": {"doubts": ["The bound precursor comes within 2.8 Å of its periodic image, so its energy includes that contact."]}}}, "comparison": {"about": "These are calculated steps on ideal slabs, and no forecast of whether or where a film grows, even where the methods agree. A rule that we built on such steps called 22 of 50 published cases of selective deposition rightly (44%), where always saying “no selectivity” gets 25. What follows comes from the same states as the rates above. The precursor's uptake is how often an empty site gains it for at least a second. Where the bound molecule stays that long, every collision is assumed to count, less any that a calculated saddle before that state turns back. Otherwise it's the collisions times the chance of its likeliest reaction that leaves its central atom there. It has a range where a product can fall back or carry that atom off, or where the whole molecule, if it ignored its neighbours, would fill most sites but leaves within a second, as the further step that uses that state up takes a second or no time. Where r²SCAN+rVV10 has a by-product leave within that second, its calculated exit is the further step, and gives no range. By our own criterion the inhibitor stays where a lone molecule takes the layer's form within 100 s at 100 Pa, and then can't return to the gas within a second. A form that loses an H to a metal, or an acidic one to a bare metallic nitride's N or a metal's adsorbed O (whose hop to the metal is assumed), stays instead unless it's over 0.2 eV uphill in free energy, with that H adsorbed or gone as H₂ at 0.1 Pa, and always where we lack the H's energy. The layer is then taken to be complete, unless heat removes one of its molecules, or takes one over the top of a scission on a metal (other than a β hydrogen's), within a second, which may only thin it, and the precursor then has no rate. Nor has it where a form that wouldn't last crosses such a top, or loses one of two fragments other than H, sooner than it returns to the gas. Otherwise, where no form stays the surface is taken to be clean, though a few molecules may still break there, and where only another form does, whose layer wasn't calculated, the precursor has no rate. A layer is full by our own cut-off on what a further molecule gains, and a missing molecule's site is as it was before the inhibitor came. Further bonds, cross-links and reactions of a molecule's leftover ligands are left out, and only a few sorts of loss were searched. A form that has given off a by-product is assumed not to return, though on a hydroxylated oxide it might, by taking a neighbouring OH's proton.", "the_inhibitor's_fate": {"WC(0001)": {"note": "These leave out its decomposition, which has no calculated rate.", "r²SCAN+rVV10": ["stays unless it decomposes", "stays unless it decomposes", "stays but may not fill its layer"], "rev-vdW-DF2": ["stays unless it decomposes", "stays but may not fill its layer", "stays but may not fill its layer"], "optB88-vdW": ["stays but may not fill its layer", "stays but may not fill its layer", "stays but may not fill its layer"]}, "HfO₂": {"r²SCAN+rVV10": ["thins or decomposes", "thins or decomposes", "thins or decomposes"], "rev-vdW-DF2": ["thins or decomposes", "thins or decomposes", "thins or decomposes"], "optB88-vdW": ["thins or decomposes", "thins or decomposes", "thins or decomposes"], "HSE06-D3(BJ)": ["thins or decomposes", "thins or decomposes", "thins or decomposes"], "ωB97M-V": ["reacts too slowly to stay", "thins or decomposes", "thins or decomposes"]}}, "log10_of_the_precursor's_uptake_on_WC(0001)_over_that_on_HfO₂": {"without the inhibitor": {"r²SCAN+rVV10": [0.0, 0.0, 0.0], "rev-vdW-DF2": [0.0, 0.0, 0.2], "optB88-vdW": [0.0, 0.0, 0.0], "spread": [0.0, 0.0, 0.2]}}, "at_250_C": {"the inhibitor": "By r²SCAN+rVV10, on WC(0001) the inhibitor stays unless it decomposes, and on HfO₂ it thins or decomposes. On WC(0001) the layer's form comes from scission of one of its C–H bonds, but a lone molecule mostly reacts by scission of its N–H bond, from which no way to that form was calculated. On WC(0001) no rate is given for the layer's loss by heat or H₂O. On HfO₂ heat removes a better-held molecule of the layer in very roughly 10^-5 s (C₆H₆N* + H* → aniline, +1.1 eV). What that leaves can differ from the calculated gap. On HfO₂ H₂O removes a better-held molecule of the layer in very roughly 10^-4 s (C₆H₆N* + H₂O → aniline + OH*, -0.2 eV). What that leaves can differ from the calculated gap.", "without the inhibitor": "By r²SCAN+rVV10, on WC(0001) the precursor binds by 4.0 eV and stays, and is assumed to be taken up at every collision, which is an upper limit, as any barrier on its way in is left out. On HfO₂ the precursor is taken up by reacting (O–H* + Hf(NMe₂)₄ → O–Hf(NMe₂)₃* + HNMe₂), at about 10^4 s⁻¹. Its calculated uptake is within tenfold on the two by all 3 methods. It's over 1 s⁻¹ on both by all 3 methods."}}, "run_times": {"about": "Measured hours of all the calculations that this pair draws on, most of which other records share. A card is a GPU.", "programs": ["dft", "dft", "PET-MAD-S 1.6.0", "simple-dftd3 1.7"], "r²SCAN+rVV10": {"core_hours": 1110.54}, "rev-vdW-DF2": {"core_hours": 108.84}, "optB88-vdW": {"core_hours": 84.58}, "HSE06-D3(BJ)": {"core_hours": 34.07, "card_hours": 0.3}, "ωB97M-V": {"core_hours": 98.83, "card_hours": 0.68}, "searches, and other runs": {"core_hours": 590.81, "card_hours": 0.35}}}